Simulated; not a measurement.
{"formula": "Ba3FeIr2O9", "space_group": "P6_3/mmc", "property": "surface energy and work function", "of": {"face": "(0 0 0 1)", "termination": "half a plane of Fe, with 3 O at 1.14 Å beneath it as cut"}, "method": {"name": "r²SCAN on a slab", "program": "dft", "known_error": "In our r²SCAN tests on four faces of Fe and Ni, work functions were 0.25 to 1.0 eV too low, and Fe's mean surface energy matched measurement; other magnets' are untested."}, "notes": ["The slab was started in the crystal's magnetic order, and no other was tried at the face.", "The surface stress is rough: in our test on one face of a metal, it went from 0.8 to 1.9 N/m with the mesh and the thickness.", "The moments are sizes, for each element's outermost atoms, however deep those lie. Each is within a sphere whose radius is about 0.4 of its atom's shortest bond, so a change in that bond at the face changes the value by that alone.", "The cut leaves half of one plane on each side, and a face that ends in a whole plane can have very different values.", "The cut breaks 21.0 Ba–O (2.89 Å) and 10.5 Fe–O (2.02 Å) bonds per nm², for the two new faces together.", "The slab's atoms weren't shaken in DFT, so any distortion that orders the orbitals at the face may have been missed. In our tests with a U on six faces whose ions have a choice of orbitals, shaking lowered two surface energies, by 12 and 23%.", "The slab is bare and stoichiometric. A learned potential (PET-OMat) chose its cut and starting positions, from which r²SCAN relaxed it. A reconstruction may have been missed, and no other thickness was tried.", "The values leave out spin–orbit coupling.", "The remaining notes are on the crystal's structure and ground state.", "Without a U, r²SCAN can turn an insulating oxide or halide with moments into a metal.", "The magnetic orders were compared without spin–orbit coupling, which is strong on Ir, and can change which is lowest.", "r²SCAN can give a metal moments that are too large, or that the real one lacks, and can choose the wrong order."], "caution": "Some of these results are doubtful; see the notes after them.", "values": {"surface_energy_J_per_m2": 1.17, "work_function_eV": 3.41, "tensile_surface_stress_averaged_over_directions_N_per_m": -0.8, "outer_atoms_move_out_from_slab_middle_A": {"Fe": -0.43}, "moment_within_spheres_of_topmost_atoms_μB": {"Fe": 3.26, "Ir": 0.69}, "their_moment_within_spheres_in_the_crystal_μB": {"Fe": 3.8, "Ir": 0.73}}, "structure": {"cell": {"a": 5.738, "c": 14.255}, "sites": [["Ba", "2b", 0, 0, 0.25], ["Ba", "4f", "1/3", "2/3", 0.0872], ["Fe", "2a", 0, 0, 0], ["Ir", "4f", "1/3", "2/3", 0.6558], ["O", "6h", 0.514, 0.028, 0.25], ["O", "12k", 0.1681, 0.3362, 0.5798]], "relaxed_in": "r²SCAN", "starting_structure": "a guess, made by putting other elements into another crystal's structure, and relaxing or resizing it with learned potentials", "slab": {"atoms": 60, "thickness_A": 14.3, "surface_cell": {"a": 5.74, "b": 9.94, "gamma": 90.0}}}, "ground_state": {"method": "r²SCAN", "program": "dft", "energy_above_hull_meV_per_atom": 0, "magnetic_order": "ferromagnetic"}, "notes_on_the_results": {"notes": ["In r²SCAN+U (U = 2.5 eV on Fe) the crystal is a metal. Here it's relaxed and cut without the U, which our slabs keep only for closed shells, or for magnets with a clear gap. The slab's d or f electrons may still have settled in other orbitals than the crystal's, which isn't checked directly.", "Another cut of this face gives 1.1 J/m², as the mean of its two sides.", "The remaining notes are on the crystal's structure and ground state.", "The Ir ions lie on a symmetry axis and, by a rough count from the net moment, may have their d level partly filled. Uniform strains that split it led to no clearly lower state, but no run started from a Jahn–Teller distortion that alternates from ion to ion. So r²SCAN could have missed a gap that needs such a distortion, or an order of the orbitals or charges.", "Spin–orbit coupling takes the ground state's density of states at the Fermi level from 0.24 to 0.31 per eV per atom."]}, "run_times": {"this_property": ["The learned potential PET-OMat, first guess at the structure, which DFT may not use (30 atoms): 9 s on 4 vCPUs (AMD EPYC).", "The learned potential PET-OMat, screening and relaxations of candidate slabs, 4 runs: from 87 s (at most 96 atoms, 1 face) to 5.1 min (at most 156 atoms, 6 faces) on 16 vCPUs (AMD EPYC), summing to 12 min.", "r²SCAN relaxation in a fixed cell, 5 runs (spin-polarised, cell with vacuum): from 67 s (30 atoms, 49 k-points, 7 steps) to 38 min (90 atoms, 21 k-points, 13 steps) on 16 vCPUs (Intel Xeon), summing to 76 min.", "r²SCAN single point, 9 runs (spin-polarised): from 60 s (30 atoms, 500 k-points) to 26 min (90 atoms, 40 k-points, cell with vacuum) on 16 vCPUs (Intel Xeon), summing to 75 min.", "Together these used 44 vCPU-hours.", "These runs were for 5 cuts of its faces together."]}}